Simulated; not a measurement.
{"formula": "Cr2Ti3Sn(PO4)6", "space_group": "P1", "property": "effective masses", "method": {"name": "r²SCAN+U without spin–orbit coupling or phonons, as the bare bands' conductivity masses, averaged over each edge's carriers at 300 K", "program": "The DFT code and BoltzTraP2 26.3.1"}, "notes": ["A carrier's mass is the harmonic mean over directions.", "The distance to the next band is the least at one k-point, among the states within 0.1 eV of the edge.", "A density-of-states mass is that of one band with both spins which would hold as many carriers.", "The moments are held in their order, which a real crystal may have lost at 300 K. Another order, even of nearly the same energy, can halve or double a heavy mass.", "Values are capped at 50 mₑ. A heavier mass is only rough, and the interpolation's noise can make it far too light.", "These masses can depend strongly on the U, and with the same U two codes differed by a quarter in one of our tests. Real carriers in such a crystal may hop as small polarons, which are left out.", "Coordinates of k are in the reciprocal axes of the conventional cell.", "The remaining notes are on the crystal's structure and ground state.", "In our tests on oxides, the gap in r²SCAN with a U missed measured ones by 0.5 eV on average, and was about as often too wide as too narrow.", "r²SCAN+U can choose the wrong magnetic order, or give one to a crystal that really has none.", "With a U, an order of the d orbitals can distort a crystal far more than it really does."], "caution": "Some of these results are doubtful; see the notes after them.", "structure": {"cell": {"a": 8.489, "b": 8.494, "c": 8.68, "alpha": 118.42, "beta": 91.64, "gamma": 118.94}, "sites": [["Cr", "1a", 0, 0, 0], ["Cr", "1a", 0.4937, 0.0066, 0.5053], ["Ti", "1a", 0.135, 0.7203, 0.8604], ["Ti", "1a", 0.3477, 0.3009, 0.6514], ["Ti", "1a", 0.6381, 0.7241, 0.3629], ["Sn", "1a", 0.8492, 0.2954, 0.147], ["P", "1a", 0.043, 0.8103, 0.2606], ["P", "1a", 0.2431, 0.5229, 0.4688], ["P", "1a", 0.443, 0.2208, 0.9635], ["P", "1a", 0.5438, 0.7983, 0.0387], ["P", "1a", 0.7325, 0.4901, 0.5411], ["P", "1a", 0.9487, 0.2179, 0.7571], ["O", "1a", 0.0115, 0.5929, 0.2004], ["O", "1a", 0.055, 0.8402, 0.098], ["O", "1a", 0.0839, 0.3389, 0.2765], ["O", "1a", 0.1089, 0.2017, 0.6901], ["O", "1a", 0.1752, 0.6312, 0.6168], ["O", "1a", 0.2389, 0.9857, 0.4216], ["O", "1a", 0.2505, 0.0406, 0.9478], ["O", "1a", 0.3091, 0.4056, 0.5149], ["O", "1a", 0.3928, 0.8322, 0.999], ["O", "1a", 0.4021, 0.6976, 0.4482], ["O", "1a", 0.417, 0.1903, 0.7728], ["O", "1a", 0.4899, 0.4357, 0.12], ["O", "1a", 0.4982, 0.5787, 0.878], ["O", "1a", 0.5626, 0.826, 0.2261], ["O", "1a", 0.5741, 0.3152, 0.5657], ["O", "1a", 0.6026, 0.1865, 0.9847], ["O", "1a", 0.6646, 0.6052, 0.5002], ["O", "1a", 0.7442, 0.9724, 0.0525], ["O", "1a", 0.7542, 0.0437, 0.5989], ["O", "1a", 0.7826, 0.3611, 0.3805], ["O", "1a", 0.888, 0.8314, 0.3259], ["O", "1a", 0.8967, 0.6616, 0.7264], ["O", "1a", 0.9445, 0.18, 0.9175], ["O", "1a", 0.9879, 0.4379, 0.8302]], "relaxed_in": "r²SCAN+U (U = 1 eV on Cr and 1.4 eV on Ti)", "starting_structure": "a calculated one from the Materials Project"}, "values": {"electron_mass_mₑ": "over 50", "electron_masses_by_direction_mₑ": {"at 10° from [1−10]": "over 50", "at 6° from [110]": "over 50", "at 11° from the normal to the ab plane": "over 50"}, "electron_density_of_states_mass_mₑ": 12, "effective_density_of_conduction_states_at_300_K_per_cm3": 1.1e+21, "conduction_bottom_at": "zone-boundary point k = (0.5, −0.5, 0)", "distance_to_the_next_conduction_band_of_its_spin_eV": 0.13, "distance_to_the_conduction_bottom_of_the_other_spin_eV": 0.2, "hole_mass_mₑ": "over 50", "hole_masses_by_direction_mₑ": {"at 17° from a": "over 50", "at 17° from [011]": "over 50", "at 12° from [11−1]": "over 50"}, "hole_density_of_states_mass_mₑ": 16, "effective_density_of_valence_states_at_300_K_per_cm3": 1.6e+21, "valence_top_at": "zone-boundary point k = (0, 0, 0.5)", "distance_to_the_next_valence_band_of_its_spin_eV": 0.47, "distance_to_the_valence_top_of_the_other_spin_eV": 0.1}, "ground_state": {"method": "r²SCAN+U", "program": "dft", "energy_above_hull_meV_per_atom": 58, "magnetic_order": "ferrimagnetic", "kind_of_order_is_decided_in_this_method": false}, "notes_on_the_results": {"notes": ["Electrons, whose edge lies at the zone-boundary point k = (0.5, −0.5, 0): 87 mₑ at 10° from [1−10], 260 at 6° from [110] and 450 at 11° from the normal to the ab plane, with a harmonic mean of 170. Their density-of-states mass, that of one band with both spins which would hold as many carriers as all their valleys do, is 12.2 mₑ. At the edge's own wavevector, the next band of its spin lies 0.21 eV higher. Among the states within 0.1 eV of the edge, that vertical distance falls to about 0.13 eV. The other spin's edge lies about 0.20 eV higher.", "Holes, whose edge lies at the zone-boundary point k = (0, 0, 0.5): 220 mₑ at 17° from a, 480 at 17° from [011] and 850 at 12° from [11−1], with a harmonic mean of 390. Their density-of-states mass, that of one band with both spins which would hold as many carriers as all their valleys do, is 15.8 mₑ. At the edge's own wavevector, the next band of its spin lies 0.52 eV lower. Among the states within 0.1 eV of the edge, that vertical distance falls to about 0.47 eV. The other spin's edge lies about 0.10 eV lower.", "The gap of these bands, 0.66 eV, is well under HSE06's, 1.56, but HSE06 can overstate the gaps of such compounds, so either may be the nearer.", "The remaining notes are on the crystal's structure and ground state.", "The crystal's relaxation began in space group R3 with 36 atoms in the primitive cell, and didn't keep that symmetry.", "The magnetic order is undecided, since the lowest states are too close to rank with confidence."], "on_the_method": {"known_error": "We have no test on magnets or on bands as narrow as its electrons' and holes', whose masses depend strongly on the functional and the U, and whose real carriers often hop as small polarons."}}, "run_times": {"this_property": ["r²SCAN+U single point with band energies, 4 runs (36 atoms, 144 k-points, spin-polarised): from 1.9 min (bands at 63 k-points) to 7.8 min (bands at 320 k-points) on 16 vCPUs (AMD EPYC), summing to 19 min.", "BoltzTraP2, band interpolation and Boltzmann transport (36 atoms, 9 bands, 63 irreducible k-points): 5 s on 4 vCPUs (AMD EPYC).", "Together these used 5.1 vCPU-hours."]}}